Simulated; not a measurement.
{"formula": "Ca4ZrPd5", "space_group": "P4/mmm", "property": "orbital make-up of the electronic states", "method": {"name": "r²SCAN, with Löwdin's projections of the states", "program": "our DFT code", "known_error": "In our tests on 61 crystals, our DFT code and VASP agreed within 0.05 eV on a centre and 1 point on a share nine times in ten, but another choice of orbitals often changes a share by 10 to 60% of itself, and typically moves a centre by 0.1 eV, or by 0.3 for an early metal's d and 0.7 for a metal's p."}, "notes": ["Our DFT code projects the states on free atoms' orbitals, made orthogonal by Löwdin's method, and our own script averages over energy, so counts and shares are approximate.", "A shell's centre is the mean energy of the middle 80% of its filled states, over all its element's atoms, and its marks are the means around their 10% and 90% points. Its count includes its share of the bonds, so a formally empty shell has one too.", "Energies are from the Fermi level, and states are counted down to −12 eV, or −17 for Zr 4d. A shell may have gaps between its marks, so its centre is a mean and needn't be a level. Weight in a distant band can pull a mark far out, and the centre too.", "Densities of states are of both spins, and are converged to about 5%, except beside narrow peaks and in dips. Those at the Fermi level are averaged over about 0.1 eV, so beside a steep edge they take in its tail.", "The rest of the states lies in shells that aren't named, such as most elements' outer s, or in no orbital, as between the atoms. Most metals' empty p shells aren't projected on, so their neighbours' counts and shares take in part of that weight.", "The empty d shell of Ca is projected on for the shares, and not for the counts.", "The d shell of Ca is wide enough to take in part of the neighbours' states, so its weight at the Fermi level can be too high."], "structure": {"cell": {"a": 3.44, "c": 17.808}, "sites": [["Ca", "2g", 0, 0, 0.1989], ["Ca", "2g", 0, 0, 0.3994], ["Zr", "1a", 0, 0, 0], ["Pd", "1d", 0.5, 0.5, 0.5], ["Pd", "2h", 0.5, 0.5, 0.0806], ["Pd", "2h", 0.5, 0.5, 0.2989]], "relaxed_in": "r²SCAN", "starting_structure": "a calculated one from the Alexandria database"}, "values": {"filled_shells": {"Zr 4d": {"electrons_per_atom": 2.9, "centre_eV": -2.58, "lower_mark_eV": -4.5, "upper_mark_eV": -0.2}, "Pd 4d": {"electrons_per_atom": 9.6, "centre_eV": -2.93, "lower_mark_eV": -4.0, "upper_mark_eV": -2.1}}, "states_at_the_fermi_level_per_eV_per_atom": 0.41, "mean_states_per_eV_per_atom_in_ranges_from_the_fermi_level": {"−1.5 to 0 eV": 0.42, "−0.3 to 0 eV": 0.57, "0 to 0.3 eV": 0.32, "0 to 1.5 eV": 0.58}, "shares_at_the_fermi_level_percent": {"Ca 3d": 26, "Zr 4d": 24, "Pd 4d": 18, "the rest": 32}, "states_at_the_fermi_level_per_eV_per_atom_of_its_element": {"Ca 3d": 0.27, "Zr 4d": 0.98, "Pd 4d": 0.15}}, "ground_state": {"method": "r²SCAN", "program": "our DFT code", "energy_above_hull_meV_per_atom": 16, "magnetic_order": "none"}, "notes_on_the_results": {"notes": ["Within 1.5 eV of the Fermi level the density of states, per eV and atom and averaged over about 0.1 eV, is highest (0.81) at +1.15 eV. Within 1.5 eV of the Fermi level it is lowest (0.30) at +0.25 eV."]}, "run_times": {"this_property": ["Our DFT code, r²SCAN single point with density of states, 2 runs (10 atoms, 300 k-points, 1,444-point k-mesh for the density of states): 20 to 22 s each on 16 vCPUs (AMD EPYC).", "Of these, the runs added for the analysis of the shells (methods run: r²SCAN) used 5.3 vCPU-minutes.", "Of these, the runs added for the analysis of the Fermi level (methods run: r²SCAN) used 5.9 vCPU-minutes.", "A calculation may also rest on runs that weren't added for it."]}}